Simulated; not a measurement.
{"formula": "MgAgSn2", "space_group": "P4/mmm", "property": "electric field gradients and quadrupole couplings", "method": {"name": "r²SCAN", "program": "dft", "known_error": "In our tests on 74 crystals, 83 quadrupole couplings of various elements lay typically 10% from the measured ones, and within 25% four times in five, though small ones can be far off."}, "notes": ["The gradients are for atoms at rest. Vzz is the tensor's principal value of largest size. A coupling is the size of eQVzz/h, for the isotope's tabulated quadrupole moment Q (Stone, IAEA, INDC(NDS)-0833, 2021).", "Spin–orbit coupling is left out, which can move the gradients at and beside Sn. In our tests it moved some heavy elements' by next to nothing, and Bi's in Bi₂Se₃ by over half.", "The remaining notes are on the crystal's structure and ground state.", "r²SCAN puts grey tin, the reference for Sn, about 0.1 eV per atom too far below white tin, the metal (against the real difference in Mehl et al., arXiv:2010.07168). So a metal's formation energy can be about 0.1 eV too high for each Sn atom, as our fit to measured intermetallics also finds, with a wide scatter. That changes its energy above the hull only where elemental Sn is a competing phase."], "caution": "Some of these results are doubtful; see the notes after them.", "structure": {"cell": {"a": 4.566, "c": 4.312}, "sites": [["Mg", "1a", 0, 0, 0], ["Ag", "1c", 0.5, 0.5, 0], ["Sn", "2e", 0, 0.5, 0.5]], "relaxed_in": "r²SCAN", "starting_structure": "a calculated one from the Alexandria database"}, "values": {"sites": {"Mg": {"Vzz_1e21_V_per_m2": -0.13, "asymmetry": 0.0, "Vzz_axis": "along c", "isotope": "25Mg", "quadrupole_coupling_size_MHz": 0.623, "highest_NQR_line_MHz": 0.187}, "Ag": {"Vzz_1e21_V_per_m2": -0.86, "asymmetry": 0.0}, "Sn": {"Vzz_1e21_V_per_m2": 7.93, "asymmetry": 0.4}}}, "ground_state": {"method": "r²SCAN", "program": "dft", "energy_above_hull_meV_per_atom": 149, "magnetic_order": "none"}, "notes_on_the_results": {"notes": ["At Mg, a coarser mesh of k-points changes the gradient by 9%.", "At Ag and Sn, a coarser mesh of k-points may change the gradient by up to a quarter, or by 0.04 × 10²¹ V/m² where it is small."]}, "run_times": {"this_property": ["r²SCAN single point with electric field gradients (4 atoms, 11,016 k-points): 13 s on 16 vCPUs (AMD EPYC).", "r²SCAN single point with electric field gradients (4 atoms, 4,212 k-points): 18 s on 4 vCPUs (AMD EPYC).", "Together these used 4.7 vCPU-minutes."]}}